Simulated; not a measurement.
{"formula": "Li2PbHgF8", "space_group": "C2/m", "property": "relaxed structure and formation energy", "method": {"name": "r²SCAN", "program": "dft", "known_error": "On oxides and halides in our tests, it missed measured formation enthalpies by 0.07 eV per atom and volumes by 1% on average. Its competing phases and elements may have used any of our builds. Put on one zero, their energies agreed within 0.13 meV per atom in nine of ten, but about one magnetic run in fifty ended in another state."}, "notes": ["A learned potential took the relaxation's first steps, and DFT finished it. No distortion of lower symmetry was looked for, except any that an order of spins or orbitals brings, so the crystal may be unstable against one.", "The values with spin–orbit coupling rest on a further run, with no atom moved. All the others leave it out. In our tests on four compounds of Pb, formation energies lay 0.12 eV per atom below measured enthalpies on average without the coupling, and 0.03 below with it.", "The hull is built from a list of measured and predicted phases of these elements, in the same method. Most of those were relaxed by a learned potential and then loosely by DFT, which in a few left the potential's cell as it was.", "Without spin–orbit coupling, which lowers free atoms of Tl, Pb, Bi and Po, the cohesive energy is too high.", "A label such as F1 counts that element's sites, in the structure's order.", "The formation energy is relative to bcc Li, fcc Pb, solid Hg and F₂ molecules.", "Our list of phases has no other structure of this formula, so none was compared.", "The gap of a halide in r²SCAN is typically 25 to 35% too narrow, by our tests."], "values": {"formation_energy_eV_per_atom": -2.323, "energy_above_hull_meV_per_atom": 58, "cohesive_energy_eV_per_atom": 3.44, "band_gap_eV": 2.39, "gap_is_direct": false, "least_direct_gap_eV": 2.93, "density_g_per_cm3": 6.01, "volume_Å3_per_atom": 13.21, "magnetic_order": "none", "formation_energy_with_spin_orbit_eV_per_atom": -2.294, "band_gap_with_spin_orbit_eV": 2.31, "least_direct_gap_with_spin_orbit_eV": 2.79, "dimensions_of_bonding": 3, "is_polar": false, "nearest_neighbours_Å": {"Li–F": 1.93, "Pb–F": 2.03, "Hg–F": 2.09}, "neighbours": {"Li": "6 F (5 at 1.93 to 2.22 and 1 at 2.64 Å)", "Pb": "6 F (2 at 2.03 and 4 at 2.11 Å) [PbF₆ octahedron, angles 83 to 97°]", "Hg": "6 F (2 at 2.09 and 4 at 2.46 Å, the nearest two 180° apart)", "F1": "1 Pb at 2.03 Å and 2 Li at 2.22 and 2.64 Å", "F2": "2 Li at 2.00 and 2.06 Å and 1 Hg at 2.09 Å", "F3": "1 Li at 1.93 Å, 1 Pb at 2.11 Å and 1 Hg at 2.46 Å"}, "shortest_distances_of_other_pairs_Å": {"Li–Li": 3.17, "Pb–Hg": 3.61, "Li–Hg": 3.63, "Li–Pb": 3.74}, "lowest_mixture_of_other_formulas": [{"formula": "Li2PbF6", "space_group": "P-31m", "share_of_atoms": 0.75, "formation_energy_eV_per_atom": -2.636, "structure_is_by_analogy": true}, {"formula": "HgF2", "space_group": "Fm-3m", "share_of_atoms": 0.25, "formation_energy_eV_per_atom": -1.614, "structure_is_from": "the Materials Project"}], "energy_above_that_mixture_meV_per_atom": 58}, "structure": {"cell": {"a": 6.743, "b": 6.526, "c": 7.213, "beta": 93}, "sites": [["Li", "4i", 0.4834, 0, 0.2803], ["Pb", "2a", 0, 0, 0], ["Hg", "2c", 0, 0, 0.5], ["F", "4i", 0.3012, 0, 0.0147], ["F", "4i", 0.3105, 0, 0.4979], ["F", "8j", 0.0059, 0.2137, 0.2192]], "relaxed_in": "r²SCAN", "before_relaxation": {"source": "a calculated one from the Alexandria database", "space_group": "C2/m", "cell": {"a": 6.873, "b": 6.754, "c": 7.274, "beta": 92.67}, "sites": [["Li", "4i", 0.4813, 0, 0.2778], ["Pb", "2a", 0, 0, 0], ["Hg", "2c", 0, 0, 0.5], ["F", "4i", 0.3005, 0, 0.018], ["F", "4i", 0.3107, 0, 0.5], ["F", "8j", 0.0026, 0.2117, 0.2188]]}}, "notes_on_the_results": {"notes": ["Through its 6 F, Li shares edges with 2 Li, and corners with 4 Pb and 4 Hg. Through its 6 F, Pb shares edges with 2 Hg, and corners with 8 Li. Through its 6 F, Hg shares edges with 2 Pb, and corners with 8 Li.", "No moments survive from a start with parallel spins.", "The band gap is indirect, from a point near k = (0.49, 0, −0.53) to Γ. The least direct gap lies at Γ. Here k is in the reciprocal axes of the conventional cell."]}, "run_times": {"relaxation_and_ground_state": ["The learned potential PET-MAD, first guess at the structure, which DFT may not use (12 atoms): 12 s on 4 vCPUs (AMD EPYC).", "r²SCAN single point, 3 runs (12 atoms): from 3 s (36 k-points) to 25 s (256 k-points) on 4 vCPUs, summing to 52 s.", "r²SCAN relaxation (12 atoms, 64 k-points, 8 steps): 11 s on 4 vCPUs (AMD EPYC).", "r²SCAN single point with band energies (12 atoms, 64 k-points, bands at 122 k-points): 8 s on 16 vCPUs (Intel Xeon).", "r²SCAN single point with band energies (12 atoms, 64 k-points, bands at 15 k-points): 15 s on 4 vCPUs (Intel Xeon).", "r²SCAN+SOC single point with band energies (12 atoms, 36 k-points, bands at 12 k-points): 10 s on 16 vCPUs (Intel Xeon).", "Together these used 11 vCPU-minutes."]}}